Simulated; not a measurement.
{"formula": "HfZrO", "space_group": "P2_1/c", "property": "relaxed structure and formation energy", "method": {"name": "r²SCAN", "program": "dft", "known_error": "On oxides and halides in our tests, it missed measured formation enthalpies by 0.07 eV per atom and volumes by 1% on average. Its competing phases and elements may have used any of our builds. Put on one zero, their energies agreed within 0.13 meV per atom in nine of ten, but about one magnetic run in fifty ended in another state."}, "notes": ["A learned potential took the relaxation's first steps, and DFT finished it. No distortion of lower symmetry was looked for, except any that an order of spins or orbitals brings, so the crystal may be unstable against one.", "The values with spin–orbit coupling rest on a further run, with no atom moved. All the others leave it out.", "The hull is built from a list of measured and predicted phases of these elements, in the same method. Most of those were relaxed by a learned potential and then loosely by DFT, which in a few left the potential's cell as it was.", "In our tests the cohesive energies of 22 transition metals missed by 0.4 eV per atom on average, and a compound carries its elements' errors in proportion.", "The states at the Fermi level are averaged over about 0.1 eV.", "The formation energy is relative to hcp Hf, ω-Zr (lower in r²SCAN than its usual form) and O₂ molecules.", "Our list of phases has no other structure of this formula, so none was compared."], "structure": {"cell": {"a": 5.558, "b": 5.154, "c": 6.52, "beta": 90.32}, "sites": [["Hf", "4e", 0.0812, 0.2402, 0.375], ["Zr", "4e", 0.417, 0.7456, 0.8734], ["O", "4e", 0.2436, 0.0015, 0.1201]], "relaxed_in": "r²SCAN", "before_relaxation": {"source": "a calculated one from the Alexandria database", "space_group": "P2_1/c", "cell": {"a": 5.583, "b": 5.19, "c": 6.543, "beta": 90.42}, "sites": [["Hf", "4e", 0.081, 0.2407, 0.3751], ["Zr", "4e", 0.4176, 0.7459, 0.8736], ["O", "4e", 0.2395, 0.0031, 0.1211]]}}, "values": {"formation_energy_eV_per_atom": -1.936, "energy_above_hull_meV_per_atom": 23, "cohesive_energy_eV_per_atom": 6.9, "band_gap_eV": 0.0, "states_at_fermi_level_per_eV_per_atom": 0.28, "unenhanced_sommerfeld_coefficient_mJ_per_K2_per_mol_of_atoms": 0.65, "density_g_per_cm3": 10.16, "volume_Å3_per_atom": 15.57, "magnetic_order": "none", "formation_energy_with_spin_orbit_eV_per_atom": -1.934, "band_gap_with_spin_orbit_eV": 0.0, "states_at_fermi_level_with_spin_orbit_per_eV_per_atom": 0.28, "dimensions_of_bonding": 3, "is_polar": false, "nearest_neighbours_Å": {"Hf–O": 2.25, "Zr–O": 2.29}, "neighbours": {"Hf": "3 O (1 at 2.25 and 2 at 2.26 Å), 6 Hf (1 at 3.10, 2 at 3.18 and 3 at 3.26 Å) and 6 Zr at 3.12 to 3.24 Å", "Zr": "3 O (2 at 2.29 and 1 at 2.30 Å), 6 Hf at 3.12 to 3.24 Å and 6 Zr at 3.16 to 3.26 Å", "O": "3 Hf (1 at 2.25 and 2 at 2.26 Å) and 3 Zr (2 at 2.29 and 1 at 2.30 Å) [OHf₃Zr₃ octahedron]"}, "lowest_mixture_of_other_formulas": [{"formula": "Zr2O", "space_group": "P-31m", "share_of_atoms": 0.5, "formation_energy_eV_per_atom": -1.985, "structure_is_from": "OQMD"}, {"formula": "Hf6O", "space_group": "P-31c", "share_of_atoms": 0.318, "formation_energy_eV_per_atom": -0.865, "structure_is_by_analogy": true}, {"formula": "HfO2", "space_group": "P2_1/c", "share_of_atoms": 0.182, "formation_energy_eV_per_atom": -3.802, "structure_is_from": "the Materials Project"}], "energy_above_that_mixture_meV_per_atom": 23}, "notes_on_the_results": {"notes": ["Through its 3 O, Hf shares an edge with 1 Hf, and corners with 4 Hf (Hf–O–Hf 90 to 92°) and 9 Zr. Through its 3 O, Zr shares an edge with 1 Zr, and corners with 9 Hf and 4 Zr (Zr–O–Zr 88 to 91°).", "The relaxed crystal is itself among the listed phases, one from Alexandria.", "No lower state came from starting with parallel spins.", "Its electrons could fill whole bands, but these overlap the next by at least 1.02 eV."]}, "run_times": {"relaxation_and_ground_state": ["The learned potential PET-MAD, first guess at the structure, which DFT may not use (12 atoms): 12 s on 4 vCPUs (AMD EPYC).", "r²SCAN single point, 4 runs (12 atoms): from 9 s (160 k-points, light settings) to 26 s (160 k-points, spin-polarised, light settings) on 4 vCPUs, summing to 81 s.", "r²SCAN single point (12 atoms, 160 k-points, spin-polarised, light settings): 11 s on 16 vCPUs (AMD EPYC).", "r²SCAN relaxation (12 atoms, 200 k-points, 5 steps): 34 s on 4 vCPUs (Intel Xeon Platinum 8488C).", "r²SCAN single point with band energies (12 atoms, 240 k-points, bands at 342 k-points): 62 s on 4 vCPUs (Intel Xeon Platinum 8375C).", "r²SCAN single point with density of states (12 atoms, 108 k-points, 864-point k-mesh for the density of states): 32 s on 4 vCPUs (Intel Xeon Platinum 8488C).", "r²SCAN+SOC single point with density of states (12 atoms, 108 k-points, 864-point k-mesh for the density of states): 38 s on 16 vCPUs (AMD EPYC).", "Together these used 28 vCPU-minutes."]}}